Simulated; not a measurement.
{"property": "binding energies and charge levels of a defect pair", "host": "diamond", "formula": "C", "space_group": "Fd-3m", "defect": "Al on a site of C next to an interstitial C", "symbol": "Al_C–C_i", "method": "The defects' values and the gaps are calculated by DFT, and not measured. The main ones are the hybrid HSE06's, with r²SCAN's beside them where those were obtained. The program is the DFT code, a plane-wave PAW code, at 420 eV, with one mean-value k-point in each supercell. In every functional the cell is held at r²SCAN's lattice, and the host's sites and the distances between them are r²SCAN's. At each charge r²SCAN relaxed many starts in the small cell (sites, bonds made or broken, spins and random moves), and the best of those in the main cell. HSE06 then relaxed the best few at the charges that might be stable, with further starts where a carrier might settle on one atom. In the main cell the lowest states' energies add r²SCAN's change from that k-point to a 2×2×2 mesh. Charged cells have Kumagai and Oba's correction (Phys. Rev. B 89, 195205), by our own code, with the static permittivity. Band edges are the perfect crystal's in the same functional, a hybrid's from a coarse mesh plus r²SCAN's change to a fine one, and they aren't shifted to the measured gap. As a check of the size, r²SCAN's lowest structures were relaxed again in the large cell. There is no spin–orbit coupling, dispersion term or vibrational energy. Each run's spin is collinear and fixed. Open shells with no net spin were tried only on dangling bonds in a covalent crystal, or where some moments had turned over by themselves. Holes on separate anions were mostly tried only with parallel spins, so their net spin is undecided.", "known_error": "Against 60 measured levels of pairs, most of them in Si and none a deep one in an oxide, this method's HSE06 missed by 0.09 eV on average and by at most 0.42, so close levels or spins may be in the wrong order, and 14 of the 60 came out metastable or at or beyond a band's edge. Against 18 measured binding energies HSE06 missed by 0.21 eV on average and by at most 0.74, nearly always binding too strongly. Other functionals' values weren't checked against measurements. Levels in wide-gap oxides and nitrides are probably less sure, since they move with the share of exact exchange. The large cell moved about 95% of r²SCAN's levels and bindings by 0.09 eV or less, though it tends to move a layered host's further. Searching 61 defects again, with three times the random moves, found a lower state in HSE06 for 5 of them, by 0.2 to 0.5 eV, and at 7 of 183 stable charges.", "definitions": "The two parts are nearest neighbours of their kinds of site, and an interstitial lies beside its partner or on an atom beside it. A binding energy is the separate parts' energy less the pair's, so it's positive where they attract. At a fixed charge the parts share it in the cheapest way that their counted states allow, which may leave a hole (h⁺) or an electron (e⁻) to the crystal. At a given Fermi level each has its own stable charge, and electrons come and go at that level. A neutral defect is the lowest of its neutral state and its charged ones with their carriers given to the crystal, at the band's edge or self-trapped. Each charge has the lowest sites, shape and spin that were found for it, so a level may join states on unlike sites. Levels are thermodynamic. Stable charges, structures and unlabelled values are HSE06's. A level at or just beyond an edge is of a localised state, and may lie inside the real gap, above all where HSE06's is too narrow. Another functional's values are for the same charges, from its own valence band, and may lie outside its own gap. They're left out where no such state was obtained in it, or its lowest isn't counted. A state isn't counted if a carrier has over 30% of its weight spread on the far half of the atoms, so shallow, hydrogen-like levels are missing, and such a donor or acceptor shows as charged across the gap. Nor is one in which the host breaks down at an extreme charge, by joining its anions with more holes than the parts bring or by further atoms leaving their sites, though most that have a milder charge's shape do count, as do most pairs with v_O at +2. Such states weren't searched in full. A state's energy is its cell's less the perfect cell's, with its electrons exchanged at the valence band's top and no reservoir for its atoms. Its nearest atoms are in Å from its middle. An atom's moment is the spin in its share of the cell, which can be a neighbour's dangling bond's. A small v is a vacancy.", "notes_with_values_in_HSE06_unless_they_name_another_method": ["Some of these results are doubtful; see the notes after them."], "band_gap_eV": {"HSE06": 5.3, "r2SCAN": 4.36}, "binding_energies": {"at_fixed_charge": [{"reaction": "Al_C(+1) + C_i(+1) + h⁺ → Al_C–C_i(+3)", "binding_eV": {"HSE06": 4.91}}, {"reaction": "Al_C(+1) + C_i(+1) → Al_C–C_i(+2)", "binding_eV": {"HSE06": 4.26, "r2SCAN": 3.85, "r2SCAN_in_the_large_cell": 3.71}}, {"reaction": "Al_C(-1) + C_i(+1) → Al_C–C_i(0)", "binding_eV": {"HSE06": 2.86, "r2SCAN": 2.72, "r2SCAN_in_the_large_cell": 2.77}}, {"reaction": "Al_C(-1) + C_i(0) → Al_C–C_i(-1)", "binding_eV": {"HSE06": 1.46, "r2SCAN": 1.44, "r2SCAN_in_the_large_cell": 1.49}}, {"reaction": "Al_C(-1) + C_i(-1) → Al_C–C_i(-2)", "binding_eV": {"HSE06": 1.72, "r2SCAN": 1.64, "r2SCAN_in_the_large_cell": 1.66}}, {"reaction": "Al_C(-1) + C_i(-2) → Al_C–C_i(-3)", "binding_eV": {"HSE06": 2.26, "r2SCAN": 2.15, "r2SCAN_in_the_large_cell": 2.07}}], "by_fermi_level_in_HSE06": [{"fermi_level": "the valence band's top", "reaction": "Al_C(+1) + C_i(+1) → Al_C–C_i(+3) + e⁻", "binding_eV": {"HSE06": 4.91}}, {"fermi_level": "mid-gap", "reaction": "Al_C(-1) + C_i(0) → Al_C–C_i(-1)", "binding_eV": {"HSE06": 1.46}}, {"fermi_level": "the conduction band's bottom", "reaction": "Al_C(-1) + C_i(-2) → Al_C–C_i(-3)", "binding_eV": {"HSE06": 2.26}}], "between_neutral_defects_in_HSE06": {"binding_eV": {"HSE06": 3.08}, "with_their_carriers_in_the_crystal": []}}, "stable_charges_in_HSE06": [3, 2, 0, -1, -2, -3], "charge_transition_levels": [{"transition": "(+3/+2)", "above_valence_band_eV": {"HSE06": 0.64, "r2SCAN": 0.12, "r2SCAN_in_the_large_cell": 0.08}, "below_conduction_band_in_HSE06_eV": 4.66}, {"transition": "(+2/0)", "above_valence_band_eV": {"HSE06": 1.19, "r2SCAN": 0.79, "r2SCAN_in_the_large_cell": 0.74}, "below_conduction_band_in_HSE06_eV": 4.12}, {"transition": "(0/-1)", "above_valence_band_eV": {"HSE06": 2.5, "r2SCAN": 1.88, "r2SCAN_in_the_large_cell": 1.86}, "below_conduction_band_in_HSE06_eV": 2.81}, {"transition": "(-1/-2)", "above_valence_band_eV": {"HSE06": 3.97, "r2SCAN": 3.47, "r2SCAN_in_the_large_cell": 3.47}, "below_conduction_band_in_HSE06_eV": 1.33}, {"transition": "(-2/-3)", "above_valence_band_eV": {"HSE06": 4.72, "r2SCAN": 4.22, "r2SCAN_in_the_large_cell": 4.25}, "below_conduction_band_in_HSE06_eV": 0.58}], "levels_of_metastable_charges_between": [{"transition": "(+2/+1)", "above_valence_band_eV": {"HSE06": 1.34, "r2SCAN": 0.95}, "below_conduction_band_in_HSE06_eV": 3.97}, {"transition": "(+1/0)", "above_valence_band_eV": {"HSE06": 1.03, "r2SCAN": 0.62}, "below_conduction_band_in_HSE06_eV": 4.27}], "parts_alone": {"Al_C": {"stable_charges_in_HSE06": [1, 0, -1], "charge_transition_levels": [{"transition": "(+1/0)", "above_valence_band_eV": {"HSE06": 0.09, "r2SCAN": -0.12, "r2SCAN_in_the_large_cell": -0.05}, "below_conduction_band_in_HSE06_eV": 5.22}, {"transition": "(0/-1)", "above_valence_band_eV": {"HSE06": 0.88, "r2SCAN": 0.57, "r2SCAN_in_the_large_cell": 0.6}, "below_conduction_band_in_HSE06_eV": 4.43}]}, "C_i": {"stable_charges_in_HSE06": [1, 0, -1, -2], "charge_transition_levels": [{"transition": "(+1/0)", "above_valence_band_eV": {"HSE06": 1.1, "r2SCAN": 0.59, "r2SCAN_in_the_large_cell": 0.58}, "below_conduction_band_in_HSE06_eV": 4.21}, {"transition": "(0/-1)", "above_valence_band_eV": {"HSE06": 4.23, "r2SCAN": 3.67, "r2SCAN_in_the_large_cell": 3.65}, "below_conduction_band_in_HSE06_eV": 1.08}, {"transition": "(-1/-2)", "above_valence_band_eV": {"HSE06": 5.27, "r2SCAN": 4.73, "r2SCAN_in_the_large_cell": 4.67}, "below_conduction_band_in_HSE06_eV": 0.03}]}}, "states": [{"method": "HSE06, with r²SCAN's change to the finer mesh in its energy", "charge": 3, "stable_for_fermi_levels_eV": [0.0, 0.64], "net_spin_μB": 0, "structure": "One Al lies between the sites, with 10 C at 1.72 to 1.92 Å.", "energy_eV": {"HSE06": -524.34}, "of_which_Kumagai_Oba_correction_eV": 3.184, "nearest_atoms": ["Al 0.00 0.00 0.00", "C -0.99 -0.99 0.99", "C -0.99 1.00 -0.99", "C 0.99 1.00 0.99", "C 1.00 -0.99 -0.99", "C 0.00 -1.91 0.00", "C -1.91 0.00 0.00", "C 0.00 0.00 1.92", "C 0.00 0.00 -1.92", "C 1.92 0.00 0.00", "C 0.00 1.92 0.00"]}, {"method": "HSE06, with r²SCAN's change to the finer mesh in its energy", "charge": 2, "stable_for_fermi_levels_eV": [0.64, 1.19], "net_spin_μB": 1, "structure": "One Al lies between the sites, with 10 C at 1.70 to 2.09 Å. Of the host's other atoms, these have drawn apart: C–C from 1.54 to 2.28 Å. Its largest moments, in μB, are 0.42 on C and 0.31 on C.", "energy_eV": {"HSE06": -523.695}, "of_which_Kumagai_Oba_correction_eV": 1.492, "nearest_atoms": ["Al 0.00 0.00 0.00", "C -1.14 -1.14 0.53", "C 1.09 1.09 0.80", "C 0.21 0.21 1.76", "C -0.92 0.96 -1.21", "C 0.96 -0.92 -1.21", "C -0.03 -1.90 -0.28", "C -1.90 -0.03 -0.27", "C 1.93 0.06 -0.22", "C 0.06 1.93 -0.22", "C 0.03 0.03 -2.09"]}, {"method": "HSE06, with r²SCAN's change to the finer mesh in its energy", "charge": 1, "stable_for_fermi_levels_eV": null, "net_spin_μB": 0, "structure": "One Al lies between the sites, with 10 C at 1.67 to 2.20 Å. Of the host's other atoms, these have drawn apart: C–C from 1.54 to 2.48 Å.", "energy_eV": {"HSE06": -522.356}, "of_which_Kumagai_Oba_correction_eV": 0.436}, {"method": "HSE06, with r²SCAN's change to the finer mesh in its energy", "charge": 0, "stable_for_fermi_levels_eV": [1.19, 2.5], "net_spin_μB": 1, "structure": "One Al lies on a 4-fold site of C, with 5 C at 1.79 to 2.24 Å. One C lies 0.80 Å from a 4-fold site of C, with 4 C at 1.33 to 1.48 Å. Those two atoms are 3.11 Å apart. Of the host's other atoms, these have drawn apart: C–C from 1.54 to 2.16 Å and C–C from 1.54 to 2.20 Å. Its largest moments, in μB, are 0.65 on C.", "energy_eV": {"HSE06": -521.322}, "of_which_Kumagai_Oba_correction_eV": 0, "nearest_atoms": ["C 1.16 0.46 0.92", "Al -1.16 -0.46 -0.92", "C 1.30 0.43 2.24", "C 0.49 -0.74 0.57", "C -0.06 0.68 0.16", "C 2.32 1.31 0.55", "C -2.26 -1.50 0.04", "C -0.23 -1.52 -2.01", "C -2.24 0.53 -1.97"], "next_state_found": {"method": "HSE06, with r²SCAN's change to the finer mesh in its energy", "higher_by_eV": {"HSE06": 0.04}, "net_spin_μB": 1, "structure": "One Al lies on a 4-fold site of C, with 5 C at 1.78 to 2.18 Å. One C lies 0.75 Å from a 4-fold site of C, with 3 C at 1.29 to 1.36 Å. Those two atoms are 2.86 Å apart. Of the host's other atoms, these have drawn apart: C–C from 1.54 to 2.44 Å. Its largest moments, in μB, are 0.60 on C."}}, {"method": "HSE06, with r²SCAN's change to the finer mesh in its energy", "charge": -1, "stable_for_fermi_levels_eV": [2.5, 3.97], "net_spin_μB": 0, "structure": "One Al lies on a 4-fold site of C, with 5 C at 1.79 to 2.28 Å. One C lies 0.69 Å from a 4-fold site of C, with 3 C at 1.31 to 1.39 Å. Those two atoms are 2.59 Å apart. Of the host's other atoms, these have drawn apart: C–C from 1.54 to 2.34 Å and C–C from 1.54 to 2.11 Å. Its largest moments, in μB, are -0.63 on C, 0.54 on C and 0.14 on C. With opposed moments it may be a broken-symmetry stand-in, in which case the true spin state and the gaps to other spins may differ.", "energy_eV": {"HSE06": -518.827}, "of_which_Kumagai_Oba_correction_eV": 0.176, "nearest_atoms": ["Al -0.89 -0.34 -0.88", "C 0.89 0.34 0.88", "C 0.67 -0.93 0.67", "C 1.80 0.78 1.80", "C 0.01 0.96 0.01", "C -2.00 -1.38 0.05", "C 0.05 -1.38 -2.00", "C -1.96 0.66 -1.96", "C 2.65 1.55 0.82", "C 0.82 1.55 2.65"], "next_state_found": {"method": "HSE06, with r²SCAN's change to the finer mesh in its energy", "higher_by_eV": {"HSE06": 0.01}, "net_spin_μB": 2, "structure": "One Al lies on a 4-fold site of C, with 5 C at 1.79 to 2.27 Å. One C lies 0.69 Å from a 4-fold site of C, with 3 C at 1.31 to 1.39 Å. Those two atoms are 2.60 Å apart. Of the host's other atoms, these have drawn apart: C–C from 1.54 to 2.35 Å and C–C from 1.54 to 2.11 Å. Its largest moments, in μB, are 0.65 on C, 0.55 on C and 0.15 on C."}}, {"method": "HSE06, with r²SCAN's change to the finer mesh in its energy", "charge": -2, "stable_for_fermi_levels_eV": [3.97, 4.72], "net_spin_μB": 1, "structure": "One Al lies on a 4-fold site of C, with 5 C at 1.80 to 2.03 Å. One C lies 0.68 Å from a 4-fold site of C, with 3 C at 1.32 to 1.40 Å. Those two atoms are 2.40 Å apart. Of the host's other atoms, these have drawn apart: C–C from 1.54 to 2.38 Å and C–C from 1.54 to 2.17 Å. Its largest moments, in μB, are 0.64 on C.", "energy_eV": {"HSE06": -514.855}, "of_which_Kumagai_Oba_correction_eV": 0.976, "nearest_atoms": ["Al -0.81 -0.35 -0.81", "C 0.81 0.35 0.81", "C 0.57 -0.92 0.57", "C 1.74 0.78 1.74", "C -0.03 1.07 -0.04", "C -2.04 -1.38 0.02", "C 0.02 -1.38 -2.04", "C -1.96 0.64 -1.96"], "next_state_found": {"method": "HSE06", "higher_by_eV": {"HSE06": 0.51}, "net_spin_μB": 1, "structure": "One Al lies 0.35 Å from a 4-fold site of C, with 5 C at 1.87 to 1.94 Å. One C lies 0.86 Å from a 4-fold site of C, with 3 C at 1.31 to 1.39 Å. One C lies 0.86 Å from a 4-fold site of C, with 3 C at 1.31 to 1.39 Å. A 4-fold site of C is empty, 1.20 Å from the Al, 1.41 Å from the C and 1.41 Å from the C. Of the host's other atoms, these have drawn apart: C–C from 1.54 to 2.39 Å and C–C from 1.54 to 2.39 Å. Its largest moments, in μB, are 0.48 on C, 0.12 on C and 0.12 on C."}}, {"method": "HSE06, with r²SCAN's change to the finer mesh in its energy", "charge": -3, "stable_for_fermi_levels_eV": [4.72, 5.3], "net_spin_μB": 0, "structure": "One Al lies 0.45 Å from a 4-fold site of C, with 8 C at 1.90 to 2.41 Å. One C lies 0.87 Å from a 4-fold site of C, with 3 C at 1.29 to 1.38 Å. One C lies 0.87 Å from a 4-fold site of C, with 3 C at 1.29 to 1.38 Å. A 4-fold site of C is empty, 1.09 Å from the Al, 1.46 Å from the C and 1.46 Å from the C. Of the host's other atoms, these have drawn apart: C–C from 1.54 to 2.38 Å and C–C from 1.54 to 2.38 Å.", "energy_eV": {"HSE06": -510.13}, "of_which_Kumagai_Oba_correction_eV": 2.413, "nearest_atoms": ["C 0.11 -0.76 0.80", "C -0.80 -0.76 -0.11", "Al 0.66 1.08 -0.66", "C 1.31 -0.21 0.62", "C -0.62 -0.21 -1.31", "C -0.20 -1.53 1.90", "C -1.90 -1.53 0.20", "C -0.88 1.45 0.88", "C -0.07 2.32 -1.91", "C 1.91 2.32 0.07", "C 1.93 0.35 -1.93", "C -1.02 -2.44 1.02", "C 1.96 -1.32 -0.12", "C 0.12 -1.32 -1.96"], "next_state_found": {"method": "HSE06", "higher_by_eV": {"HSE06": 1.29}, "net_spin_μB": 0, "structure": "One Al lies 0.31 Å from a 4-fold site of C, with 5 C at 1.79 to 2.02 Å. One C lies 0.69 Å from a 4-fold site of C, with 3 C at 1.32 to 1.38 Å. Those two atoms are 2.37 Å apart. Of the host's other atoms, these have drawn apart: C–C from 1.54 to 2.37 Å and C–C from 1.54 to 2.18 Å."}}], "search": {"charges_tried": [-5, -4, -3, -2, -1, 0, 1, 2, 3, 4, 5], "r2SCAN_relaxations_in_the_small_cell": 644, "r2SCAN_relaxations_in_the_main_cell": 37, "HSE06_relaxations": 22}, "host_crystal": {"lattice": "relaxed in r²SCAN", "primitive_cell_Å": ["0.0000 1.7800 -1.7800", "-1.7800 -1.7800 0.0000", "0.0000 1.7800 1.7800"], "atoms_Å": ["C -1.3350 0.4450 -1.3350", "C -0.4450 1.3350 1.3350"], "static_permittivity_in_r2SCAN_xx_yy_zz": [5.8, 5.8, 5.8], "supercells": {"small": {"atoms": 96, "nearest_image_Å": 8.7}, "main": {"atoms": 216, "nearest_image_Å": 10.7, "matrix": [[-3, 0, 3], [-3, 0, -3], [-3, -6, -3]], "k_point": [0.23, -0.23, -0.25]}, "large": {"atoms": 512, "nearest_image_Å": 14.2}}}, "notes_on_the_results": {"notes_with_values_in_HSE06_unless_they_name_another_method": ["Al_C–C_i(+3) is simply an interstitial Al, since the C has taken the site back, so its binding is the gain from that exchange.", "Al_C–C_i(+3) has a charge correction of 3.2 eV, so its energy is less sure.", "Al_C–C_i(+2) is simply an interstitial Al, since the C has taken the site back, so its binding is the gain from that exchange.", "Al_C–C_i(-1) has another spin within 0.1 eV, so its spin is undecided.", "Al_C–C_i(-3) has more of the host's atoms off their sites than at -1, so its further carriers may be held by the rearranged host as much as by the defect.", "C_i(0) has another spin within 0.1 eV, so its spin is undecided."]}, "run_times": ["search of many r²SCAN relaxations, four at a time, in the small cell, 16 runs (96 to 97 atoms): 223 to 1,215 s each on 16 vCPUs (AMD EPYC, Intel Xeon).", "r²SCAN relaxation, in the main cell, 38 runs: 29 to 155 s each on 8 vCPUs (AMD EPYC).", "HSE06 band edges, in the primitive cell (2 atoms): 8 s on 32 vCPUs (AMD EPYC).", "r²SCAN band edges, in the primitive cell, 2 runs (2 atoms): 6 to 27 s each on 32 vCPUs (AMD EPYC).", "HSE06 relaxation, in the main cell, 23 runs: 4 to 14 s each on one H100.", "r²SCAN single point, in the main cell on 2×2×2 k-points, 24 runs: 34 to 136 s each on 16 vCPUs (AMD EPYC, Intel Xeon).", "r²SCAN single point, in the main cell, 10 runs: 23 to 61 s each on 8 vCPUs (AMD EPYC, Intel Xeon).", "r²SCAN relaxation, in the large cell: 44 s on 32 vCPUs (AMD EPYC).", "r²SCAN relaxation, in the large cell, 6 runs: 5 to 9 s each on one H100."]}